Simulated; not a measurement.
{"formula": "CaBi2ZrO6", "space_group": "R3", "property": "spontaneous polarisation and its reversal", "method": {"name": "r²SCAN, by the Berry phase along a path from a relaxed non-polar structure, at 0 K", "program": "The DFT code, with our own scripts for that structure, the path, the branch and the barrier", "known_error": "In our tests on 22 ferroelectric phases, the polarisation at 0 K was typically 28% from the one measured at finite temperature and usually too high, by half or more in all five with barriers under 5 meV per atom. At worst it was 6.6 times the measured one in SrBi₂Ta₂O₉ and 3.5 times in Sn₂P₂S₆, or 1.9 and 2.3 times other published values, which we took up only after seeing those misses. No measurement tests the barrier or the field."}, "notes": ["The polarisation is the change from the reference, a non-polar structure halfway to the reversed crystal, on the one branch that the Berry phase follows over 7 points of a path from there to the crystal, which are interpolated and not relaxed. It is the charge that this route carries, and one that moves other atoms, or turns whole molecules, can give another size or the opposite sign.", "The reference was relaxed with its symmetry held, and is given with its own axes, origin and order of sites.", "The shifts of the crystal's sites run from the reference to the crystal, and are measured from the mean of the O atoms.", "The ideal field comes from the path's steepest slope of the energy against the polarisation, with the whole crystal turning over at once. Real crystals switch at far lower fields, by moving the walls between domains, if they don't break down first.", "Of four far references that were found, DFT was given only the two that a learned potential, PET-OMat, chose after relaxing each itself. No value here is the potential's.", "References were sought only in the crystal's primitive cell. An antipolar order that needs a larger cell wasn't tried, and could lie far lower, even below the crystal.", "Where a cation has a lone pair, as Pb, Bi and Sn can, r²SCAN can greatly overstate the polar distortion, as it did in PbTiO₃ and Sn₂P₂S₆.", "The values leave out spin–orbit coupling.", "The remaining notes are on the crystal's structure and ground state.", "With spin–orbit coupling a gap in r²SCAN is usually too narrow, so it needn't be nearer the real one than the gap without."], "caution": "Some of these results are doubtful; see the notes after them.", "values": {"spontaneous_polarisation_μC_per_cm2": 108, "switching_barrier_upper_bound_meV_per_atom": 162, "polar_well_depth_upper_bound_meV_per_atom": 27.3, "ideal_switching_field_upper_bound_MV_per_cm": 59.0, "its_components_along_the_axes_μC_per_cm2": {"c": -108}, "quanta_between_branches_μC_per_cm2": {"c": 158}, "shifts_along_the_polarisation_Å": {"Ca": 0.41, "Bi1": 1.47, "Bi2": 0.38, "Zr": 0.35, "O1": -0.22, "O2": 0.22}, "reference_band_gap_eV": 3.07, "reference_energy_above_the_crystal_meV_per_atom": 27.3, "reference_structure": {"space_group": "R-3", "cell": {"a": 6.057, "c": 14.463}, "sites": [["Ca", "3a", 0, 0, 0], ["Bi", "6c", 0, 0, 0.2881], ["Zr", "3b", 0, 0, 0.5], ["O", "18f", 0.0369, 0.2802, 0.5955]]}}, "structure": {"cell": {"a": 5.932, "c": 14.879}, "sites": [["Ca", "3a", 0, 0, 0], ["Bi", "3a", 0, 0, 0.2172], ["Bi", "3a", 0, 0, 0.714], ["Zr", "3a", 0, 0, 0.5042], ["O", "9b", 0.0148, 0.4199, 0.7804], ["O", "9b", 0.0271, 0.7503, 0.6087]], "relaxed_in": "r²SCAN", "starting_structure": "a calculated one from the Alexandria database"}, "ground_state": {"method": "r²SCAN", "program": "dft", "energy_above_hull_meV_per_atom": 46, "magnetic_order": "none"}, "notes_on_the_results": {"notes": ["The path has a hump, 44% of the way from the crystal to the reference. It may be far smaller or absent on a better path, and another route could be easier. Without the hump, the barrier would be the reference's own height.", "The path has a gap at every point that was calculated.", "Another reference, in space group R32, lies 324 meV per atom above the crystal. Its unrelaxed path's barrier is 324 meV per atom. By that route the polarisation would be 49.2 μC/cm² along +c, since other atoms end in other places, and so more or less charge is carried across the crystal.", "The search went on to far references, which take a large shear, or a shift of over 1.2 Å for some atom or 0.56 Å as a root mean square. Their paths' values are printed only for comparison, since a real crystal may well not switch by so long a route.", "A far one, in space group C2/m, lies 309 meV per atom above the crystal. Its unrelaxed path's barrier is 382 meV per atom, and it carries 49.2 μC/cm².", "A far one, in space group R-3m, lies 157 meV per atom above the crystal. Its unrelaxed path's barrier is 400 meV per atom, and it carries 108 μC/cm².", "The remaining notes are on the crystal's structure and ground state.", "Without spin–orbit coupling, a wide gap in r²SCAN of an oxide of Bi is typically within about 10% of the measured edge of absorption."]}, "run_times": {"this_property": ["r²SCAN relaxation, 4 runs (10 atoms): from 11 s (5×5×5 k-mesh, 2 steps) to 20 s (4×4×4 k-mesh, 12 steps) on 4 vCPUs (AMD EPYC), summing to 62 s.", "r²SCAN relaxation, 3 runs (10 atoms): from 7 s (4×4×4 k-mesh, 6 steps) to 14 s (294 k-points, 2 steps) on 16 vCPUs (AMD EPYC), summing to 34 s.", "r²SCAN single point, 3 runs (10 atoms): from 9 s (6×6×6 k-mesh) to 13 s (7×7×7 k-mesh) on 4 vCPUs (AMD EPYC), summing to 32 s.", "r²SCAN single point with band energies, 8 runs (10 atoms): from 7 s (4×4×4 k-mesh, bands at 13 k-points) to 13 s (4×4×4 k-mesh, bands at 51 k-points) on 4 vCPUs (AMD EPYC), summing to 80 s.", "r²SCAN single point with band energies (10 atoms, 4×4×4 k-mesh, bands at 229 k-points): 7 s on 16 vCPUs (AMD EPYC).", "r²SCAN single point with Berry-phase polarisation, 24 runs (10 atoms): from 8 s (5×5×5 k-mesh) to 29 s (8×8×8 k-mesh) on 4 vCPUs (AMD EPYC), summing to 6.0 min.", "r²SCAN single point with Berry-phase polarisation, 9 runs (10 atoms, 6×6×6 k-mesh): 9 to 13 s each on 16 vCPUs (AMD EPYC), summing to 94 s.", "The learned potential PET-OMat, screening of polarisation-switching paths (10 atoms, 4 paths): 21 s on 4 vCPUs (AMD EPYC).", "Together these used 73 vCPU-minutes."]}}